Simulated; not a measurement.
{"formula": "Fe5NiPt2", "space_group": "Pbam", "property": "electric field gradients and quadrupole couplings", "method": {"name": "r²SCAN", "program": "our DFT code", "known_error": "These runs use our DFT code's usual PAW data, as the ground state did."}, "notes": ["The gradients are for atoms at rest. Vzz is the tensor's principal value of largest size. A coupling is the size of eQVzz/h, for the isotope's tabulated quadrupole moment Q (Stone, IAEA, INDC(NDS)-0833, 2021). A site's number counts its element's sites in the structure's order.", "Spin–orbit coupling is left out, which can move the gradients at and beside Pt. In our tests it moved some heavy elements' by next to nothing, and Bi's in Bi₂Se₃ by over half.", "We haven't compared a gradient at Pt with measurement, so the known error doesn't cover it.", "The gradients are those of the magnetic state, whose order, uneven filling of the orbitals or slight distortion can give a site a gradient or an asymmetry that the structure's symmetry forbids. Where it makes a site's atoms differ, the largest is given. An NQR line leaves out the hyperfine field of that order, which would split it.", "The remaining notes are on the crystal's structure and ground state.", "r²SCAN puts the magnetic metals Cr, Fe and Co too low in energy beside many of their compounds, so one that has been made can seem unstable, most of all where that element is among its competing phases.", "r²SCAN can give a metal moments that are too large, or that the real one lacks, and can choose the wrong order."], "caution": "Some of these results are doubtful; see the notes after them.", "structure": {"cell": {"a": 5.26, "b": 10.616, "c": 3.685}, "sites": [["Fe", "2a", 0, 0, 0], ["Fe", "4g", 0.018, 0.2576, 0], ["Fe", "4h", 0.2449, 0.8812, 0.5], ["Ni", "2c", 0, 0.5, 0], ["Pt", "4h", 0.2432, 0.6267, 0.5]], "relaxed_in": "r²SCAN", "starting_structure": "a calculated one from the Alexandria database"}, "values": {"sites": {"Fe1": {"Vzz_1e21_V_per_m2": 2.69, "asymmetry": 0.75}, "Fe2": {"Vzz_1e21_V_per_m2": -0.68, "asymmetry": 0.01}, "Fe3": {"Vzz_1e21_V_per_m2": 3.69, "asymmetry": 0.49}, "Ni": {"Vzz_1e21_V_per_m2": -1.71, "asymmetry": 0.03, "isotope": "61Ni", "quadrupole_coupling_size_MHz": 6.7, "highest_NQR_line_MHz": 3.35}, "Pt": {"Vzz_1e21_V_per_m2": -2.49, "asymmetry": 0.33, "Vzz_axis": "at 45° to its shortest bond (to Fe)"}}}, "ground_state": {"method": "r²SCAN", "program": "our DFT code", "energy_above_hull_meV_per_atom": 25, "magnetic_order": "ferromagnetic"}, "notes_on_the_results": {"notes": ["At Pt, a coarser mesh of k-points changes the gradient by 11%.", "By Löwdin's projections in our DFT code, Pt's d orbitals hold 9.08 electrons, and dxy + dx²−y² − (dxz + dyz)/2 − dz² is +0.01, with z along the axis of Vzz. These counts move charge from anions to cations, so they compare only between sites with like neighbours, and to about 0.03 electron. A positive imbalance makes Vzz more positive, but uneven p orbitals, which aren't counted, often outweigh it.", "The gradient at Pt is what is left of large parts that cancel.", "The gradient at Ni is less sure than the known error says. In our repeats of gradients over 0.3 × 10²¹ V/m² that passed our other checks, our DFT code's and VASP's sizes differed by over a quarter at 17 of 48 sites of Ni, against 4% of the sites of most other elements.", "At Fe1, Fe2, Fe3 and Ni, a coarser mesh of k-points may change the gradient by up to a quarter, or by 0.04 × 10²¹ V/m² where it is small."]}, "run_times": {"this_property": ["Our DFT code, r²SCAN single point with electric field gradients (16 atoms, 900 k-points, spin-polarised): 3.2 min on 16 vCPUs (Intel Xeon).", "Our DFT code, r²SCAN single point with electric field gradients on a coarser k-mesh as a check (16 atoms, 420 k-points, spin-polarised): 1.8 min on 16 vCPUs (Intel Xeon).", "Our DFT code, r²SCAN single point (16 atoms, 420 k-points, spin-polarised): 2.4 min on 16 vCPUs (Intel Xeon).", "Together these used 2.0 vCPU-hours."]}}